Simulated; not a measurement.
{"formula": "BeSe", "space_group": "P6_3mc", "property": "piezoelectric response", "method": {"name": "r²SCAN, from the Berry phases and stresses of strained cells, the Born charges and the vibrations at Γ, at 0 K", "program": "dft", "known_error": "In our tests of r²SCAN on three crystals like wurtzite, d₃₃ was 2 to 20% from the measured one, and a soft crystal's coefficients, or those whose electrons' and atoms' parts largely cancel, can be much further off."}, "notes": ["The coefficients are the independent ones of one domain, in Voigt's notation, with x along a and y in the plane of a and b. e is for a held strain, and d for a free crystal. Both change sign in the inverted crystal.", "The remaining notes are on the crystal's structure and ground state.", "The gap in r²SCAN is typically 20 to 30% too narrow, by our tests."], "structure": {"cell": {"a": 3.64, "c": 6.004}, "sites": [["Be", "2b", "1/3", "2/3", 0], ["Se", "2b", "1/3", "2/3", 0.3738]], "relaxed_in": "r²SCAN", "starting_structure": "a calculated one from the Alexandria database"}, "values": {"largest_longitudinal_e_C_per_m2": 0.36, "largest_longitudinal_d_pC_per_N": 2.2, "largest_shear_d_pC_per_N": 2.9, "size_of_hydrostatic_d_pC_per_N": 0.4, "largest_longitudinal_g_mV_m_per_N": 32.1, "largest_thickness_coupling_k2_percent": 1.0, "largest_shear_thickness_coupling_k2_percent": 0.8, "largest_clamped_film_e31f_C_per_m2": 0.21, "largest_harvesting_figure_GPa": 0.68, "e_C_per_m2": {"e15": 0.1, "e31": 0.12, "e33": -0.36}, "d_pC_per_N": {"d15": 2.2, "d31": 0.9, "d33": -2.2}, "elastic_constants_GPa": {"C11": 161, "C12": 46.1, "C13": 29.4, "C33": 185, "C44": 47.1}}, "ground_state": {"method": "r²SCAN", "program": "dft", "energy_above_hull_meV_per_atom": 7, "magnetic_order": "none"}, "notes_on_the_results": {"notes": ["The longitudinal e is largest in size along c, at −0.36 C/m². Of that, −0.77 comes from the electrons with the atoms held, and +0.41 from the atoms' shifts, which follow the vibration at 492 cm⁻¹ (90% Be and 10% Se, by kinetic energy).", "A plate's most nearly longitudinal thickness vibration has a coupling k² of up to 1.0%, with the plate's normal along c. Along it, the static permittivity with the cell held is 7.7, and the stiffness against stretching is 185 GPa. A shear thickness vibration's k² is up to 0.8%, with the normal along any direction 35° from c. Its motion is along (x, y, z) = (0.90, 0.00, −0.44) if the normal lies between x and z, with an e of 0.18 C/m² in size and a stiffness at zero field of 66.8 GPa. The static permittivity along that normal is 7.5.", "In a film that its substrate holds in the plane, the transverse coefficient e₃₁,f, which is the charge on its faces for a stretch in the plane, is up to 0.21 C/m² in size, with the film's normal along any direction 63° from c. With that normal, e₃₁,f is −0.21 C/m² for a stretch along (x, y, z) = (−0.45, 0.00, 0.89) if the normal lies between x and z, against +0.03 for one across that. Of the −0.21, −0.62 comes from the electrons with the atoms held, and +0.41 from the atoms' shifts, to which the vibration at 498 cm⁻¹ (90% Be and 10% Se, by kinetic energy) gives +0.30. The harvesting figure e₃₁,f²/ε is up to 0.68 GPa, with the normal along any direction 63° from c, where the film's relative permittivity is 7.4.", "In size, the largest longitudinal d is 2.2 pC/N, along c. The largest voltage coefficient g of a plate with electrodes on its faces, which is d over the free crystal's permittivity, both along its normal, is 32.1 mV m/N, along c. The largest shear coefficient of any cut is 2.9 pC/N in size, with the field along any direction 31° from c, and the shear in a plane that contains the field. The hydrostatic coefficient, which is the polarisation that an equal pressure on all sides gives, is 0.4 pC/N in size. For a field along the polar axis, in whichever sense gives the larger result, the least of the three principal strain coefficients is −0.9 pC/N.", "The remaining notes are on the crystal's structure and ground state.", "The crystal lies 7 meV per atom above another structure of this formula, one from the Materials Project in space group F-43m."]}, "run_times": {"this_property": ["r²SCAN DFPT Γ-point phonons, permittivity and Born charges with their ground state (4 atoms, 196 k-points, further k-points of its own for the field's response): 19 s on 4 vCPUs (AMD EPYC).", "r²SCAN single point with Berry-phase polarisation, 5 runs (4 atoms, 196 k-points): 4 to 8 s each on 4 vCPUs (AMD EPYC), summing to 29 s.", "Together these used 3.2 vCPU-minutes."]}}